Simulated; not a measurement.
{"material": "amorphous SiO₂/largely crystalline HfO₂ with an oxide layer of 75% W and 25% Lu", "family": "dipole layers between amorphous silica and largely crystalline hafnia", "design": {"dopant": "Lu", "codopant": "W", "share": 75}, "added_cations_1e14_per_cm2": {"Lu": 1.81, "W": 5.44}, "method": "Learned potentials made this structure. NEP89 quenched the two films, and PET-MAD relaxed them, and then, with every mass set to 25 u, melted the middle of the stack at 5000 K, held it at 3200 K for 4.5 ps, cooled it to 1400 K in 9 ps and then to 100 K, and relaxed it. r²SCAN at 500 eV (PAW, Γ point, dipole correction) then relaxed it for up to 12 steps, towards 0.12 eV/Å. Atoms tagged 0 stayed where the potentials put them, and those tagged 2 moved as one body. The undoped stacks' and crystalline oxides' values were calculated beforehand in the DFT code, with the same PAW files. A threshold shift is the vacuum step of a blank, which is the same stack with a layer of HfO₂, less this stack's.", "check_against_measurements": "This method missed its check: for six elements, differences between mean shifts were 0.32 V off, where 0.25 was allowed and predicting no change gives 0.44. That supports a large change's direction, and not its size. The other quantities are unchecked. No measured shift was compared for Lu. No measured shift was compared for W.", "limits": "There is no silicon channel, gate metal or fixed charge, and the layer was put at the interface by hand. The potentials have no explicit long-range electrostatics. PET-MAD's energies favour large dipoles more than r²SCAN's do, so it probably exaggerates differences between layers. The slab's free faces can set its gap. The melt's height is fixed by an assumed volume for each oxide, which the added thickness mostly repeats.", "note": "This is one small glass. Its step scatters from glass to glass by 0.6 to 1.2 V, depending on the layer, so only the mean of many is a prediction. A state's shares are as the DFT code divides it among the atoms, and another division would give other shares.", "zero_of_the_shifts": "The blank only adds HfO₂ to HfO₂, which should shift nothing, yet its vacuum step lies 0.26 ± 0.05 V from that of the stack with no layer, for an unknown cause. So the zero of these shifts is unsure by about that much, and those from the blank were mostly more negative than the measured ones. This layer's mean shift is negative from the blank and positive from the stack with no layer, so the calculation doesn't show which way it moves a threshold.", "threshold_shift_of_all_cells_V": {"mean": -0.038, "standard_error": 0.074, "cells": 126, "mean_from_the_stack_with_no_layer": 0.243}, "r2SCAN": {"vacuum_step_hafnia_less_silica_eV": -2.332, "slab_gap_eV": 2.471, "highest_filled_state_shares": {"O": 0.92, "Si": 0.03, "Hf": 0.01, "W": 0.0, "Lu": 0.04}, "lowest_empty_state_shares": {"O": 0.37, "Si": 0.0, "Hf": 0.06, "W": 0.57, "Lu": 0.01}, "threshold_shift_V": 0.47, "largest_force_left_eV_per_angstrom": 0.095, "dopants": {"Lu": {"effective_coordination_number": 4.84, "oxygen_bond_angstrom": 2.15, "share_of_its_oxygens_on_Si": 0.3, "share_of_its_oxygens_on_Hf": 0.2}, "W": {"effective_coordination_number": 4.67, "oxygen_bond_angstrom": 1.842, "share_of_its_oxygens_on_Si": 0.03, "share_of_its_oxygens_on_Hf": 0.69}}, "Si_O_Si_bridges": 45, "oxygens_on_one_Si": 6, "O_O_bonds": 0}, "structure_from_the_learned_potentials": {"cell_angstrom": [10.5, 10.5, 30.0], "elements": "O O O O Si O Si O O O O O Si O O Si Si Si O Si Si O O O Si O Si O O Si O O O Si O O O O O Si Si O O Si O O O O O Si Si O O O O O O Si Si O Si O O O Si Si O O Si O O Si O Hf Hf O O O O O O O O O O O O Hf O O Hf Hf O O O Hf Hf O O Hf O Hf Hf O Hf Hf Hf Hf O O Hf O Hf O O O O O O O O O O Hf O O O O Hf Hf Hf Hf O O O O Hf O Hf O O Hf O O O O O O W O O O O Lu W O O O O O W Lu O O O W O O O O W O W", "tags": "01001111001000010100011011110001001000001110110010001011111100011010110121211222221112211222122211121112112111222212111121112122211212222221211111111111111111111111111111111", "positions_angstrom": [[7.958, 3.794, 7.525], [6.044, 8.589, 9.985], [5.118, 6.359, 5.225], [9.864, 5.05, 5.974], [2.907, 9.685, 9.423], [0.778, 2.788, 9.66], [3.296, 4.528, 10.951], [8.699, 0.964, 12.291], [9.252, 0.925, 7.676], [0.346, 1.408, 5.543], [4.894, 4.597, 11.3], [6.62, 9.999, 7.539], [1.799, 3.466, 8.487], [5.679, 4.941, 7.314], [5.818, 0.955, 5.366], [9.928, 7.976, 13.787], [1.825, 1.175, 6.221], [5.942, 8.779, 11.639], [1.164, 7.209, 6.432], [4.845, 2.131, 5.916], [5.746, 4.946, 5.681], [6.525, 3.752, 9.562], [6.651, 2.469, 11.701], [1.703, 10.051, 6.226], [0.923, 1.298, 10.308], [6.374, 10.335, 11.915], [8.072, 6.567, 11.773], [7.447, 5.047, 11.79], [5.318, 7.782, 7.554], [0.31, 5.913, 7.006], [3.46, 8.271, 5.88], [2.752, 3.889, 12.376], [8.858, 8.914, 8.705], [5.643, 9.071, 8.488], [0.592, 7.403, 14.748], [2.117, 8.838, 8.305], [7.311, 4.863, 5.216], [4.976, 3.59, 5.164], [1.847, 2.175, 7.509], [2.095, 8.552, 6.706], [9.58, 7.531, 9.311], [10.284, 9.437, 13.056], [7.736, 0.708, 9.853], [9.296, 1.217, 6.047], [9.356, 6.833, 12.745], [3.087, 3.766, 9.473], [4.357, 10.012, 8.806], [9.771, 6.56, 8.031], [8.496, 6.799, 10.235], [6.4, 3.652, 7.998], [5.002, 7.804, 5.954], [8.697, 2.614, 5.471], [0.471, 7.6, 10.163], [8.28, 0.032, 5.497], [10.284, 0.233, 9.884], [8.63, 5.489, 15.723], [2.608, 5.96, 10.605], [8.954, 0.037, 8.991], [7.341, 1.016, 11.416], [1.801, 7.409, 12.572], [6.719, 10.214, 5.902], [3.318, 1.574, 5.643], [5.481, 2.404, 7.427], [0.82, 1.237, 11.942], [10.145, 0.538, 12.832], [8.514, 4.124, 6.028], [2.324, 0.624, 9.855], [6.064, 8.851, 5.277], [6.389, 3.987, 11.144], [7.007, 7.69, 12.193], [1.253, 4.799, 7.738], [1.881, 7.374, 10.991], [6.12, 2.434, 23.012], [8.681, 9.611, 20.641], [7.584, 2.431, 24.404], [10.188, 7.498, 17.45], [10.021, 4.162, 21.228], [0.866, 5.934, 23.015], [0.867, 9.438, 23.012], [0.869, 2.437, 23.021], [8.842, 9.447, 22.814], [3.63, 7.688, 24.771], [10.018, 0.74, 21.11], [9.968, 2.615, 19.374], [0.251, 1.72, 17.271], [6.437, 4.179, 24.834], [3.594, 9.448, 22.815], [0.716, 0.9, 19.283], [2.193, 4.111, 21.052], [3.629, 4.186, 24.781], [5.006, 7.682, 23.305], [7.589, 5.931, 24.403], [7.373, 7.949, 20.651], [1.192, 7.686, 24.824], [8.845, 2.435, 22.822], [5.0, 0.684, 23.304], [0.396, 7.579, 19.312], [3.679, 4.461, 15.961], [2.107, 8.472, 19.798], [10.251, 0.687, 23.306], [7.432, 0.723, 20.949], [8.897, 8.783, 16.66], [3.521, 9.408, 20.713], [6.442, 7.682, 24.83], [3.449, 5.781, 20.659], [6.012, 0.77, 19.411], [7.589, 9.435, 24.4], [3.331, 2.391, 20.705], [7.204, 2.414, 19.083], [0.01, 9.957, 16.046], [2.339, 5.934, 24.4], [6.116, 9.433, 23.015], [2.337, 2.435, 24.409], [8.876, 4.186, 24.778], [2.25, 0.613, 20.631], [1.185, 0.684, 24.833], [2.299, 0.237, 17.88], [1.569, 5.984, 19.862], [4.433, 7.555, 21.146], [7.409, 4.201, 20.843], [8.876, 0.683, 24.779], [9.885, 7.784, 21.108], [4.744, 4.212, 21.125], [8.294, 6.039, 20.786], [6.434, 0.684, 24.83], [10.083, 9.621, 19.093], [3.627, 0.687, 24.777], [1.188, 4.188, 24.836], [10.254, 7.687, 23.302], [8.529, 2.488, 20.736], [2.698, 3.593, 14.372], [10.253, 4.183, 23.31], [0.694, 4.522, 17.906], [8.844, 5.937, 22.818], [8.881, 7.688, 24.771], [3.596, 5.932, 22.818], [2.338, 9.438, 24.399], [3.594, 2.439, 22.823], [5.001, 4.18, 23.309], [4.099, 5.153, 18.756], [6.118, 5.93, 23.019], [5.94, 4.063, 19.302], [5.023, 9.38, 19.351], [4.849, 7.363, 17.939], [4.26, 6.905, 15.399], [10.302, 1.359, 14.258], [2.989, 1.844, 15.404], [1.061, 4.252, 14.866], [3.432, 0.489, 16.533], [8.672, 8.31, 14.816], [6.528, 6.114, 19.507], [6.417, 4.149, 14.474], [9.61, 5.79, 19.396], [0.254, 5.804, 16.081], [3.841, 6.025, 16.909], [7.373, 9.68, 18.934], [7.331, 7.688, 17.496], [1.866, 2.674, 19.243], [5.051, 0.619, 17.239], [8.219, 0.259, 16.608], [9.725, 1.086, 16.006], [3.228, 8.082, 13.894], [2.204, 6.544, 17.118], [6.379, 4.422, 17.293], [8.484, 2.678, 15.844], [0.716, 4.195, 19.638], [4.639, 8.532, 12.526], [4.675, 2.406, 19.218], [2.851, 8.636, 10.622], [4.761, 0.717, 21.138], [6.31, 7.938, 18.931], [3.34, 9.614, 15.444], [7.455, 4.166, 15.839]]}, "structure_after_r2SCAN": {"cell_angstrom": [10.5, 10.5, 30.0], "elements": "O O O O Si O Si O O O O O Si O O Si Si Si O Si Si O O O Si O Si O O Si O O O Si O O O O O Si Si O O Si O O O O O Si Si O O O O O O Si Si O Si O O O Si Si O O Si O O Si O Hf Hf O O O O O O O O O O O O Hf O O Hf Hf O O O Hf Hf O O Hf O Hf Hf O Hf Hf Hf Hf O O Hf O Hf O O O O O O O O O O Hf O O O O Hf Hf Hf Hf O O O O Hf O Hf O O Hf O O O O O O W O O O O Lu W O O O O O W Lu O O O W O O O O W O W", "tags": "01001111001000010100011011110001001000001110110010001011111100011010110121211222221112211222122211121112112111222212111121112122211212222221211111111111111111111111111111111", "positions_angstrom": [[7.958, 3.794, 7.525], [6.024, 8.596, 9.988], [5.118, 6.359, 5.225], [9.864, 5.05, 5.974], [2.89, 9.709, 9.417], [0.763, 2.827, 9.646], [3.272, 4.604, 10.821], [8.658, 1.162, 12.127], [9.252, 0.925, 7.676], [0.346, 1.408, 5.543], [4.84, 4.63, 11.267], [6.62, 9.999, 7.539], [1.799, 3.466, 8.487], [5.679, 4.941, 7.314], [5.818, 0.955, 5.366], [9.735, 8.135, 13.586], [1.825, 1.175, 6.221], [5.899, 8.777, 11.634], [1.164, 7.209, 6.432], [4.845, 2.131, 5.916], [5.746, 4.946, 5.681], [6.51, 3.754, 9.557], [6.478, 2.433, 11.656], [1.703, 10.051, 6.226], [0.91, 1.337, 10.277], [6.454, 10.289, 11.928], [7.971, 6.534, 11.694], [7.426, 4.992, 11.758], [5.318, 7.782, 7.554], [0.31, 5.913, 7.006], [3.46, 8.271, 5.88], [2.561, 4.002, 12.171], [8.858, 8.914, 8.705], [5.643, 9.071, 8.488], [0.391, 7.642, 14.572], [2.117, 8.838, 8.305], [7.311, 4.863, 5.216], [4.976, 3.59, 5.164], [1.847, 2.175, 7.509], [2.095, 8.552, 6.706], [9.534, 7.517, 9.297], [10.159, 9.574, 12.868], [7.664, 0.698, 9.783], [9.296, 1.217, 6.047], [9.271, 6.899, 12.614], [3.115, 3.753, 9.408], [4.357, 10.012, 8.806], [9.771, 6.56, 8.031], [8.393, 6.798, 10.165], [6.4, 3.652, 7.998], [5.002, 7.804, 5.954], [8.697, 2.614, 5.471], [0.408, 7.587, 10.164], [8.28, 0.032, 5.497], [10.24, 0.282, 9.91], [8.179, 5.671, 15.561], [2.662, 6.041, 10.356], [8.931, 0.04, 8.979], [7.264, 1.04, 11.332], [1.799, 7.185, 12.48], [6.719, 10.214, 5.902], [3.318, 1.574, 5.643], [5.481, 2.404, 7.427], [0.822, 1.341, 11.923], [10.057, 0.685, 12.71], [8.514, 4.124, 6.028], [2.303, 0.659, 9.818], [6.064, 8.851, 5.277], [6.315, 3.976, 11.126], [6.844, 7.574, 12.165], [1.253, 4.799, 7.738], [1.854, 7.35, 10.904], [5.382, 2.697, 22.753], [7.993, 9.862, 20.371], [6.846, 2.695, 24.146], [9.74, 7.686, 17.162], [9.32, 4.486, 20.971], [0.128, 6.198, 22.756], [0.129, 9.702, 22.753], [0.131, 2.701, 22.763], [8.104, 9.711, 22.556], [2.893, 7.951, 24.512], [9.332, 1.0, 20.848], [9.331, 2.904, 19.146], [-0.397, 1.926, 17.107], [5.699, 4.443, 24.575], [2.856, 9.712, 22.557], [0.075, 1.132, 19.063], [1.516, 4.384, 20.773], [2.891, 4.449, 24.523], [4.269, 7.946, 23.047], [6.851, 6.194, 24.145], [6.72, 8.199, 20.393], [0.454, 7.95, 24.565], [8.107, 2.698, 22.564], [4.263, 0.948, 23.045], [-0.244, 7.846, 19.067], [3.249, 4.514, 15.623], [1.452, 8.771, 19.511], [9.513, 0.951, 23.048], [6.759, 0.985, 20.695], [8.423, 8.935, 16.34], [2.868, 9.672, 20.442], [5.704, 7.946, 24.571], [2.811, 6.052, 20.387], [5.356, 1.017, 19.142], [6.851, 9.699, 24.142], [2.677, 2.645, 20.438], [6.578, 2.661, 18.797], [-0.462, 10.157, 15.917], [1.601, 6.198, 24.142], [5.378, 9.697, 22.757], [1.6, 2.699, 24.15], [8.139, 4.45, 24.519], [1.582, 0.868, 20.42], [0.447, 0.948, 24.574], [1.731, 0.49, 17.696], [0.955, 6.274, 19.592], [3.736, 7.811, 20.909], [6.74, 4.442, 20.593], [8.138, 0.947, 24.52], [9.205, 8.018, 20.857], [4.065, 4.471, 20.871], [7.676, 6.273, 20.506], [5.696, 0.948, 24.571], [9.419, 9.848, 18.838], [2.889, 0.951, 24.519], [0.45, 4.452, 24.577], [9.516, 7.951, 23.043], [7.858, 2.737, 20.47], [2.204, 3.653, 14.099], [9.515, 4.447, 23.051], [0.161, 4.769, 17.658], [8.106, 6.2, 22.559], [8.143, 7.952, 24.512], [2.858, 6.196, 22.559], [1.6, 9.702, 24.14], [2.856, 2.703, 22.565], [4.263, 4.444, 23.05], [3.521, 5.369, 18.498], [5.38, 6.194, 22.76], [5.328, 4.308, 19.04], [4.404, 9.611, 19.127], [4.298, 7.587, 17.683], [4.154, 6.955, 15.206], [10.071, 1.52, 14.139], [2.461, 1.894, 15.142], [0.594, 4.403, 14.575], [2.888, 0.616, 16.349], [8.396, 8.452, 14.497], [5.95, 6.353, 19.224], [6.027, 4.42, 14.194], [8.988, 6.027, 19.101], [-0.14, 5.987, 15.784], [3.49, 6.048, 16.601], [6.729, 9.96, 18.671], [6.83, 7.941, 17.249], [1.214, 2.902, 19.007], [4.502, 0.861, 17.048], [7.673, 0.366, 16.17], [9.207, 1.261, 15.763], [3.058, 8.156, 13.776], [1.865, 6.626, 16.653], [5.743, 4.71, 16.996], [7.936, 2.862, 15.614], [0.079, 4.456, 19.386], [4.564, 8.657, 12.501], [4.042, 2.672, 18.97], [2.728, 8.718, 10.666], [4.077, 0.982, 20.878], [5.723, 8.184, 18.629], [2.887, 9.635, 15.407], [6.958, 4.387, 15.622]]}, "run_times": ["melt and quench of 2 cells with the learned potential PET-MAD, 64 runs (173 atoms): 2,756 to 6,761 s each on 4 vCPUs (AMD EPYC, Intel Xeon).", "r²SCAN relaxation, 127 runs (173 atoms): 136 to 1,190 s each on 16 vCPUs (AMD EPYC, Intel Xeon).", "HSE06 single point, 4 runs (173 atoms): 491 to 932 s each on 16 vCPUs (AMD EPYC, Intel Xeon)."]}